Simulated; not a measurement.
{"material": "amorphous Sb₅₇In₈Te₃₅", "family": "selector and phase-change alloys", "design": {"base": "Sb", "second": "Te", "second_percent": 35, "third": "In", "third_percent": 8, "fourth": null, "fourth_percent": 0}, "nominal_atomic_percent": {"In": 8.0, "Sb": 57.0, "Te": 35.0}, "method": "One cell of this glass, which learned potentials quenched from the melt and DFT then relaxed. One cell's values scatter about the glass's. The melts were cooled under a load, which was chosen to bring six trial glasses near their measured densities. So fast a quench leaves more disorder than a real glass has, and the composition may really crystallise or unmix. VASP then calculated the cells in r²SCAN+rVV10 at one k-point, without spin. A cell counts as relaxed if no force is over 0.15 eV/Å. A learned potential proposes how the ions follow a strain or a field, and directions in which it slides are pinned. That can leave one cell's modulus a fifth too high. The moduli are Voigt's averages, an upper bound. Neighbours are counted within 0.4 Å of the sum of their covalent radii but not across four-membered rings, and their means are over the atoms. The mean bond length averages each kind of bond's median. The formation energy is from the elements' crystals and molecules, whose runs had their own cutoff and k-meshes, with no correction. The electrons' responses are plain r²SCAN's. The spectrum is of independent electrons on a finer mesh, with the empty bands raised by HSE06's shift. Tauc's line is fitted where α is 100,000 to 400,000 per cm. The index is at 1550 nm, from that spectrum alone. The index leaves out the defects' absorption, below the Tauc gap or under 0.25 eV in r²SCAN. A nearly gapless cell's index can be a fifth from the others'.", "check_against_measurements": {"summary": "Against measurements on chalcogenide films and glasses, this method's mean error, and its root-mean-square error in a change, were: density 3% low and 4% (32 cases, and 1 with no value); Young's modulus 14% low and 20% (32 cases); index 7% high and 11% (18 cases); dielectric constant κ 4% high and 24% (8 cases, and 2 with no value); Tauc gap 22% low and 29% (27 cases). Over amorphous materials of all sorts, they were 1% high and 2% for 50 bond lengths, and 1% high and 13% for 53 coordination numbers. Between like materials the Tauc gap did no better than predicting no change. There were too few cases to judge dielectric constant κ. No formation energy or thermal conductivity was compared.", "properties": {"density": {"bar": "met", "least_change_taken_as_resolved": "10%"}, "Young's modulus": {"bar": "missed, with an error in a change of 20%, against a bar of 13% and 44% for predicting no change", "least_change_taken_as_resolved": "22%"}, "refractive index": {"bar": "missed, with an error in a change of 11%, against a bar of 3.5% and 22% for predicting no change", "least_change_taken_as_resolved": "13%"}, "mean bond length": {"bar": "missed, with an error in a change of 2.7% among films, against a bar of 2% and 22% for predicting no change", "least_change_taken_as_resolved": "4%"}, "mean coordination number": {"bar": "missed, with an error in a change of 13% (15% among films), against a bar of 10% and 69% for predicting no change", "least_change_taken_as_resolved": "17%"}}, "failed": {"Tauc gap, between like materials": "an error in a change of 29%, against a bar of 9% and 24% for predicting no change"}}, "atoms_in_the_cell": {"In": 8, "Sb": 56, "Te": 34}, "density_g_per_cm3": 6.125, "youngs_modulus_gpa": 26.187, "mean_coordination": 2.98, "mean_bond_length_angstrom": 2.92, "formation_energy_ev_per_atom": 0.017, "bulk_modulus_gpa": 20.452, "shear_modulus_gpa": 10.177, "failures": [], "structure_from_the_learned_potential": {"cubic_cell_side_angstrom": 14.677, "positions_angstrom": {"In": [[11.625, 10.493, 13.169], [3.256, 0.099, 14.55], [0.138, 11.935, 6.168], [11.905, 1.948, 10.226], [5.669, 1.195, 11.696], [7.008, 11.209, 11.294], [13.428, 7.518, 4.108], [8.009, 1.463, 6.321]], "Sb": [[7.833, 13.324, 14.157], [9.803, 11.528, 0.613], [4.23, 6.213, 14.592], [8.074, 3.502, 12.685], [3.767, 10.568, 13.787], [9.716, 0.582, 2.198], [3.075, 5.314, 11.188], [12.768, 5.623, 8.258], [14.487, 11.228, 13.521], [2.173, 2.571, 11.857], [6.634, 10.509, 14.028], [6.075, 5.28, 11.125], [2.33, 14.201, 10.485], [3.644, 12.651, 8.419], [8.103, 5.112, 0.438], [6.411, 7.32, 4.259], [6.906, 3.001, 2.032], [0.005, 12.527, 10.811], [10.513, 4.407, 11.439], [11.836, 13.463, 1.325], [4.068, 8.482, 11.738], [0.108, 2.134, 1.608], [0.184, 12.894, 3.106], [13.879, 5.778, 14.171], [2.192, 3.434, 5.303], [9.706, 7.356, 11.324], [13.241, 3.575, 5.212], [0.119, 2.976, 9.761], [2.901, 0.244, 6.707], [6.388, 7.414, 13.111], [0.474, 14.211, 0.354], [4.957, 5.288, 2.639], [5.284, 9.688, 3.03], [0.791, 7.868, 10.595], [5.213, 5.354, 7.689], [2.335, 4.519, 8.454], [9.91, 8.791, 4.798], [11.187, 7.949, 8.892], [7.352, 7.067, 9.065], [8.3, 0.942, 10.653], [6.796, 13.954, 2.13], [9.589, 12.0, 8.112], [11.413, 13.801, 13.148], [9.653, 1.276, 14.086], [10.828, 5.187, 1.391], [10.939, 3.017, 3.306], [3.922, 10.798, 5.364], [11.106, 11.382, 4.059], [2.812, 13.239, 4.199], [3.257, 8.595, 1.162], [6.497, 12.089, 5.859], [2.448, 6.115, 4.103], [7.157, 2.822, 8.731], [7.692, 11.447, 3.268], [0.534, 10.161, 2.12], [12.391, 14.382, 6.755]], "Te": [[7.837, 9.234, 6.63], [5.438, 9.582, 9.531], [11.461, 13.629, 9.49], [0.935, 9.185, 4.783], [5.658, 0.118, 5.265], [2.669, 1.943, 2.851], [4.408, 13.381, 12.273], [13.161, 9.498, 10.135], [12.392, 9.418, 2.186], [4.284, 1.872, 9.192], [8.468, 3.746, 4.511], [12.011, 3.372, 14.176], [1.441, 3.942, 14.309], [8.688, 7.776, 2.42], [9.365, 4.824, 8.695], [11.423, 2.333, 7.21], [0.335, 0.42, 8.228], [1.457, 10.866, 8.636], [7.188, 13.345, 9.263], [9.626, 13.81, 5.63], [13.773, 0.513, 12.387], [14.454, 5.347, 2.628], [13.675, 0.828, 4.183], [5.066, 3.565, 5.458], [4.964, 2.371, 14.196], [4.2, 12.698, 1.626], [4.005, 7.475, 6.301], [9.718, 10.445, 10.851], [11.49, 6.146, 5.599], [11.195, 7.707, 13.695], [0.699, 8.475, 13.516], [0.636, 6.778, 7.629], [12.164, 10.638, 6.61], [13.867, 5.555, 11.21]]}}, "structure_relaxed_by_dft": {"cubic_cell_side_angstrom": 14.848, "positions_angstrom": {"In": [[11.657, 10.606, 13.209], [3.255, 0.259, 14.615], [14.771, 12.215, 6.327], [11.581, 1.552, 10.444], [5.624, 1.339, 11.792], [7.088, 11.271, 11.169], [13.701, 7.466, 4.36], [8.132, 1.332, 6.394]], "Sb": [[7.93, 13.359, 14.251], [10.082, 11.772, 0.616], [4.132, 6.447, 0.08], [8.387, 3.28, 12.963], [4.022, 10.772, 13.842], [9.572, 0.745, 2.05], [3.02, 5.523, 11.223], [12.884, 5.689, 8.419], [14.448, 11.524, 13.747], [2.281, 2.745, 11.908], [6.889, 10.671, 13.939], [5.959, 5.153, 11.306], [2.249, 14.483, 10.563], [3.533, 12.828, 8.547], [8.299, 4.99, 0.492], [6.386, 7.377, 4.273], [7.386, 2.799, 2.187], [14.758, 12.773, 10.99], [10.711, 4.447, 11.629], [12.103, 13.762, 1.209], [4.216, 8.523, 11.968], [0.221, 2.098, 1.768], [0.189, 12.861, 3.087], [14.333, 5.92, 14.407], [2.476, 3.597, 5.265], [9.866, 7.211, 11.705], [13.251, 3.518, 5.38], [14.818, 3.107, 10.065], [2.88, 0.356, 6.837], [6.433, 7.232, 13.353], [0.503, 14.333, 0.412], [4.99, 5.379, 2.625], [5.302, 9.81, 3.199], [0.753, 8.098, 10.719], [5.071, 5.518, 7.867], [2.104, 4.538, 8.616], [9.948, 8.815, 4.718], [11.222, 7.952, 9.231], [7.312, 6.934, 9.318], [8.294, 0.832, 10.745], [6.802, 13.953, 2.019], [9.71, 11.917, 8.058], [11.644, 14.008, 13.257], [10.237, 1.51, 14.289], [10.968, 5.361, 1.531], [11.175, 3.017, 3.322], [3.91, 11.083, 5.428], [11.299, 11.323, 4.035], [2.814, 13.454, 4.143], [3.433, 8.981, 1.145], [6.545, 12.329, 5.794], [2.636, 6.311, 4.099], [7.279, 2.731, 8.796], [7.669, 11.497, 3.216], [0.475, 10.099, 2.196], [12.441, 14.539, 6.726]], "Te": [[7.943, 9.409, 6.589], [5.355, 9.589, 9.622], [11.705, 13.514, 9.321], [0.825, 9.424, 4.969], [5.701, 0.208, 5.219], [2.875, 2.07, 2.88], [4.403, 13.641, 12.318], [13.269, 9.648, 10.227], [12.503, 9.236, 2.363], [4.277, 1.849, 9.095], [8.726, 3.712, 4.655], [12.426, 3.717, 14.504], [1.555, 3.862, 14.438], [8.564, 7.919, 2.357], [9.416, 4.812, 8.918], [11.43, 2.287, 7.298], [0.309, 0.689, 8.301], [1.321, 11.088, 8.77], [7.243, 13.439, 9.231], [9.762, 13.868, 5.589], [13.984, 0.608, 12.458], [14.793, 5.364, 2.777], [13.889, 0.863, 4.17], [5.338, 3.717, 5.671], [5.25, 2.353, 14.468], [4.117, 12.957, 1.582], [4.009, 7.663, 6.424], [9.827, 10.535, 10.808], [11.648, 6.159, 5.83], [11.462, 7.809, 13.931], [0.818, 8.961, 13.563], [0.533, 6.824, 7.726], [12.181, 10.562, 6.634], [14.061, 5.778, 11.482]]}}, "run_times": ["melt and quench on a learned NEP in LAMMPS, and an anneal on PET-MAD-S 1.6, 6 runs (98 to 102 atoms): 681 to 1,053 s each on 4 vCPUs (Intel Xeon).", "r²SCAN+rVV10 relaxation in VASP, 5 runs (98 to 102 atoms): 1,166 to 2,043 s each on 16 vCPUs (AMD EPYC, Intel Xeon).", "a step, with no result, 3 runs: 60 to 104 s each on 16 vCPUs (AMD EPYC, Intel Xeon).", "r²SCAN+rVV10 elastic constants in VASP, 5 runs (98 to 102 atoms): 1,023 to 1,895 s each on 16 vCPUs (AMD EPYC, Intel Xeon).", "HSE06 levels in VASP, 3 runs (98 to 102 atoms): 182 to 303 s each on 16 vCPUs (AMD EPYC, Intel Xeon).", "r²SCAN optical spectrum in VASP, 3 runs (98 to 102 atoms): 503 to 982 s each on 16 vCPUs (AMD EPYC)."]}